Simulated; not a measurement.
{"formula": "CsUBr5", "space_group": "C2/c", "property": "orbital make-up of the electronic states", "method": {"name": "r²SCAN+U (U = 1 eV on uranium), with Löwdin's projections of the states", "program": "dft", "known_error": "We haven't tested it with a U on an f shell, and without a U another choice of orbitals often changes a share by 10 to 60% of itself, and typically moves a centre by 0.1 eV, or by 0.3 for an early metal's d and 0.7 for a metal's p."}, "notes": ["The DFT code projects the states on free atoms' orbitals, made orthogonal by Löwdin's method, and our own script averages over energy, so counts and shares are approximate.", "A shell's centre is the mean energy of the middle 80% of its filled states, over all its element's atoms, and its marks are the means around their 10% and 90% points. Its count includes its share of the bonds, so a formally empty shell has one too.", "Energies are from the valence-band top, and states are counted down to −12 eV, or −17 for Cs 5p, U 6d and Br 4p. A shell may have gaps between its marks, so its centre is a mean and needn't be a level. Weight in a distant band can pull a mark far out, and the centre too.", "The U lowers the filled states of the shell that it acts on and raises the empty ones, so these figures depend on its size.", "In reality the 5f states of U are much changed by spin–orbit coupling and by correlation, which are left out, so their figures are only a rough guide.", "The shares of the highest filled and the lowest empty state are means over any states that are degenerate with them. Those within 0.3 eV can differ, since a flatter band nearby can outweigh that state.", "The rest of the states lies in shells that aren't named, such as most elements' outer s, or in no orbital, as between the atoms. Most metals' empty p shells aren't projected on, so their neighbours' counts and shares take in part of that weight.", "The empty d shell of Cs isn't projected on, so the other atoms' shares take in part of that weight.", "The d shell of U is wide enough to take in part of the neighbours' states, so its weight in the filled states can be too high.", "These states are calculated without spin–orbit coupling, which would split Br 4p and Cs 5p.", "The remaining notes are on the crystal's structure and ground state.", "The ground state's moments on uranium are the spins alone, without the orbital moments that spin–orbit coupling brings. The real moments on uranium, and their order, may be quite different, or they may vanish.", "In our tests on UO₂, CeO₂ and CeF₃, the gap in r²SCAN+U was about 1 to 3 eV too narrow (against the measured gaps in Chen and Kaltsoyannis, J. Phys. Chem. C 126, 11426, 2022; Lukens et al., Chemical Science, 2023; and Itoh et al., Journal of Luminescence, 2009).", "With spin–orbit coupling a gap in r²SCAN+U is usually too narrow, so it needn't be nearer the real one than the gap without.", "r²SCAN+U can choose the wrong magnetic order, or give one to a crystal that really has none."], "caution": "The crystal's structure or ground state is in some doubt; see the notes after the results.", "structure": {"cell": {"a": 13.325, "b": 7.971, "c": 11.728, "beta": 114.38}, "sites": [["Cs", "4e", 0, 0.5012, 0.25], ["U", "4a", 0, 0, 0], ["Br", "4e", 0, 0.0264, 0.25], ["Br", "8f", 0.1301, 0.2821, 0.0528], ["Br", "8f", 0.1779, 0.2057, 0.603]], "relaxed_in": "r²SCAN+U (U = 1 eV on uranium)", "starting_structure": "a calculated one from the Alexandria database"}, "values": {"filled_shells": {"Cs 5p": {"electrons_per_atom": 6.0, "centre_eV": -7.13, "lower_mark_eV": -7.2, "upper_mark_eV": -7.1}, "U 6d": {"electrons_per_atom": 2.2, "centre_eV": null, "lower_mark_eV": null, "upper_mark_eV": -1.6}, "U 5f": {"electrons_per_atom": 2.8, "centre_eV": -0.57, "lower_mark_eV": -1.7, "upper_mark_eV": 0.0}, "Br 4p": {"electrons_per_atom": 5.3, "centre_eV": -1.68, "lower_mark_eV": -2.8, "upper_mark_eV": -0.8}}, "shares_within_0.3_eV_of_the_valence_band_top_percent": {"U 5f": 79, "Br 4p": 20, "the rest": 1}, "shares_within_0.3_eV_of_the_conduction_band_bottom_percent": {"U 5f": 88, "Br 4p": 11, "the rest": 1}, "shares_of_the_highest_filled_state_percent": {"U 5f": 75, "Br 4p": 25, "the rest": 1}, "shares_of_the_lowest_empty_state_percent": {"U 5f": 90, "Br 4p": 9, "the rest": 1}}, "ground_state": {"method": "r²SCAN+U", "program": "dft", "energy_above_hull_meV_per_atom": 39, "magnetic_order": "antiferromagnetic", "kind_of_order_is_decided_in_this_method": false}, "notes_on_the_results": {"notes": ["Part of U 6d lies far down, among the s bands, which pull its lower mark down to −13.9 eV, and can pull its centre too, which comes out at −3.99 eV, so neither is given as a value.", "The highest energy at which Cs 5p holds most of the states is −7.09 eV, and the next band begins 3.25 eV above that.", "The remaining notes are on the crystal's structure and ground state.", "The crystal's relaxation moved far from the starting structure.", "The magnetic order is undecided, since the lowest states are too close to rank with confidence.", "The gap depends on the order: in r²SCAN+U and on the same k-points, another state, with a net moment of 2.0 μB per formula unit, has a gap that is 0.10 eV narrower.", "The electrons with a U may settle in several states, and this is the lowest that a search found in this cell."]}, "run_times": {"this_property": ["r²SCAN+U single point with density of states (14 atoms, 4×4×4 k-mesh, 9×9×9 k-mesh for the density of states, spin-polarised): 7.0 min on 16 vCPUs (Intel Xeon)."]}}